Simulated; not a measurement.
{"formula": "Ca2Mn(BO3)2", "space_group": "C2/m", "property": "altermagnetism and spin splitting", "method": {"name": "r²SCAN+U (U = 1.7 eV on Mn)", "program": "dft", "known_error": "Its classing of a given order agreed with a second analysis for all 137 antiferromagnets in our tests, so it is as sure as the calculated order and structure."}, "notes": ["These values belong to the calculated collinear order, which may well not be the real one, and another order would have others.", "In the calculated order, spins are opposed in half of the Mn–Mn pairs at 5.08 Å and in all at 5.10 Å. The real crystal's pattern can be another.", "The remaining notes are on the crystal's structure and ground state.", "In our tests on oxides of divalent Mn or Ni, the gap in r²SCAN with a U was mostly too narrow, by up to 1.8 eV.", "r²SCAN+U can choose the wrong magnetic order, or give one to a crystal that really has none."], "structure": {"cell": {"a": 8.79, "b": 5.103, "c": 6.009, "beta": 118.14}, "sites": [["Ca", "4i", 0.2035, 0, 0.6822], ["Mn", "2a", 0, 0, 0], ["B", "4i", 0.4541, 0, 0.2471], ["O", "4i", 0.2789, 0, 0.1333], ["O", "8j", 0.0476, 0.2686, 0.3013]], "relaxed_in": "r²SCAN+U (U = 1.7 eV on Mn)", "starting_structure": "a calculated one from the Open Quantum Materials Database"}, "values": {"is_altermagnet": false, "largest_spin_moment_within_a_sphere_μB": 4.23}, "ground_state": {"method": "r²SCAN+U", "program": "dft", "energy_above_hull_meV_per_atom": 24, "magnetic_order": "antiferromagnetic"}, "notes_on_the_results": {"notes": ["It isn't an altermagnet, since a translation takes one spin's atoms to the other's, which makes the two spins' bands the same at every k-point. None of the orders that were searched is one."]}}